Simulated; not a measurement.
{"formula": "Sc3MnRh4", "space_group": "P4/mmm", "property": "optical response and colour of a metal", "method": {"name": "r²SCAN", "program": "dft", "known_error": "In our tests on 21 metals, its reflectance near 633 nm missed the measured one by 4 percentage points in the median, but by 19 to 28 in copper, TiN and AuAl₂, and in an earlier test by 38 in VN."}, "notes": ["The spectrum is that of independent particles, without local fields or spin–orbit coupling. The free electrons' damping isn't calculated, but taken as 0.1 eV. The transitions between bands are smeared by 0.1 eV, and their lifetimes, which would smooth peaks and dips, are left out.", "A reflectance is a flat surface's at normal incidence, and the colour is that of its mirror reflection in daylight. They and ε are means over polarisations. The film is free-standing and has that mean ε, and the sunlight is AM1.5G. The sphere is far smaller than the wavelength, and a value for a range is a mean over photon energy. The dip is the lowest clear local minimum from 390 to 750 nm, and its place is only rough.", "These are the figures of the magnetic order that is given, and can change much with that order. The plasma energy and colour can be far off if the moments are false.", "The lowest plasmon is taken as the first energy at which ε₁ rises through zero with an ε₂ under 2, or under 5 if that zero is sharp. The strongest peak of energy loss can lie far higher. Over 8 eV ε₁ often grazes zero, so the plasmon can be many eV wide, and another zero could have counted. Its energy hasn't been tested against measurement.", "The remaining notes are on the crystal's structure and ground state.", "r²SCAN can give a metal moments that are too large, or that the real one lacks, and can choose the wrong order."], "values": {"unscreened_plasma_energy_of_free_electrons_eV": 4.24, "polarisation_of_plasmon_and_onset": "none, as they are those of the mean ε", "lowest_plasmon_eV": 10.43, "interband_onset_eV": null, "reflectance_percent": {"450 nm": 37, "550 nm": 44, "633 nm": 56, "650 nm": 58}, "permittivity_at_633_nm": {"ε1": -5.2, "ε2": 13}, "dip_in_reflectance": {"wavelength_nm": 410, "reflectance_percent": 34}, "interband_ε2": {"0.5 eV": 75, "0.75 eV": 67, "1 eV": 45, "1.25 eV": 33, "1.5 eV": 21, "2 eV": 12, "3 eV": 8.8, "5 eV": 13}, "plasmonic_quality_−ε1/ε2_at_633_nm": 0.41, "colour_CIELAB": {"L*": 73, "a*": 7, "b*": 11, "C*": 13}, "sunlight_absorbed_by_an_opaque_piece_percent": 41, "daylight_through_a_10_nm_film_percent": 39, "width_of_hyperbolic_range_eV": 0.0, "absorption_of_a_small_sphere_in_water_um2_per_um3": {"400 to 700 nm": 20, "700 to 1350 nm": 5.1}, "mean_interband_ε2_from_800_to_2500_nm": 48}, "structure": {"cell": {"a": 3.183, "c": 12.568}, "sites": [["Sc", "1a", 0, 0, 0], ["Sc", "2g", 0, 0, 0.2589], ["Mn", "1b", 0, 0, 0.5], ["Rh", "2h", 0.5, 0.5, 0.1275], ["Rh", "2h", 0.5, 0.5, 0.3814]], "relaxed_in": "r²SCAN", "starting_structure": "a calculated one from the Alexandria database"}, "ground_state": {"method": "r²SCAN", "program": "dft", "energy_above_hull_meV_per_atom": 26, "magnetic_order": "ferromagnetic"}, "notes_on_the_results": {"notes": ["The free electrons' plasma energy is 4.24 eV (4.3 across c and 4.2 along c). The mean ε₁ first rises through zero at 2.33 eV, but with an ε₂ of 9.7 that is too damped to count as a plasmon. The lowest zero that is sharp, or has little loss, is the plasmon at 10.43 eV.", "Up to 8 eV, the mean ε₂ of the transitions between bands has local peaks of 85 at 0.6 eV and 21 at 4.5 eV. It is already over 1 at 0.3 eV, the lowest energy that is looked at, so no onset is given. A clear window, in which it stays under 1 just above the plasmon, is looked for only where the plasmon lies under 5 eV.", "Between 0.5 and 5 eV, a small sphere of it in water absorbs with its most prominent peak at 2.28 eV, where its cross-section for each volume is 23 μm² per μm³ and ε is −0.37 + 9.6i for the polarisation that absorbs most. By 5 eV that cross-section has risen further, to 38. The sphere's plasmon needs ε₁ near −3.5 and a small ε₂.", "From 2.31 eV to 2.38 eV, ε₁ is negative for one polarisation and positive for another, and that is the widest of several such stretches. But to count as hyperbolic it has to be larger in size than ε₂ in both, and no such range is 0.05 eV wide. Within that stretch it comes nearest at 2.34 eV, where ε is 0.42 + 9.5i across c and −0.45 + 10i along c.", "The remaining notes are on the crystal's structure and ground state.", "Another structure of this formula, one built by analogy with a form of Sc₃Rh₄Ga, in space group R-3m, lies 23 meV per atom below the crystal."]}, "run_times": {"this_property": ["r²SCAN single point with independent-particle optics (8 atoms, 968 k-points, 484-point k-mesh for the optics, 140 bands, k·p interpolation between the k-points, spin-polarised): 48 s on 16 vCPUs (AMD EPYC)."]}}